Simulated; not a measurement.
{"molecule": "GeMe3(StBu)", "what": "The cross section and rate for the ionisation of (tert-butanethiolato)trimethylgermane by electrons, with its polarisability, in the gas", "formula": "C7H18GeS", "ligands": {"Me": "methyl", "StBu": "tert-butanethiolato"}, "about": "Each species is calculated as one molecule in vacuum, in its lowest form found. Molecules are chosen to fill series, and some have never been made.", "series": ["The ions of MMe3(StBu), in the gas", "The ions of GeMe3X, in the gas"], "method": {"structure": "The lowest form found of the neutral, a singlet, from starts that the learned potential OrbMol-v2 proposed. It was relaxed in ωB97X-D3(BJ), in PySCF.", "cross_section": "The binary-encounter-Bethe (BEB) model of Kim and Rudd (Phys. Rev. A 50, 3954), a formula with no fitted constant, on the binding and kinetic energies of Hartree–Fock orbitals from PySCF 2.15.1. Those are in def2-TZVP. The level with the largest share (95%) of the orbital that ωB97X-D3(BJ)'s ion lacks is moved to ωB97M-V's vertical ionisation energy, as is any that lies above that, and the others keep Hartree–Fock's energies, which are often too deep. The rates depend strongly on those levels, so they're rougher than the peak. It's the total over all the ions that a collision gives, but leaves out excitation followed by autoionisation. Orbitals of like energies are listed together. Atoms beyond Ne have that basis uncontracted, and SBKJC core potentials, after Huo and Kim (Chem. Phys. Lett. 319, 576). Ionisation from those cores is left out.", "on_G₀W₀'s_levels": "The same sum, on ωB97X-D3(BJ)'s orbitals in that basis, with their binding energies from PySCF's G₀W₀ (density-fitted, by analytic continuation), and with no level moved. Each estimates a band of the photoelectron spectrum, without spin–orbit coupling, though beyond about 20 eV a real band often breaks up into satellites. Levels that DFT puts deeper than 40 eV only keep DFT's energies, and are marked so. A level's make-up is Löwdin's, in the free atoms' orbitals.", "dipole_and_polarisability": "ωB97M-V without its VV10 term, in PySCF, with all electrons in x2c-TZVPPall and diffuse functions. The polarisability is the electronic part alone, from the dipole in small static fields."}, "checks_against_measurements": ["On 13 measured peak cross sections of main-group molecules (etchants, CO2 and halides of Si, Ga, Ge and Sn), BEB on Hartree–Fock's levels is off by a mean of 1.54 Å² (20.6%), and it misses the limits that were set beforehand (20% in values, 50% in their differences, and 85% of those with the right sign). Its mean signed error is -9.8%, and its largest is 3.71 Å². Its differences between related molecules are 38% off, and 10 of the 11 that are clearly not zero have the right sign. On those 13, BEB on G₀W₀'s levels is off by 22.7%, and misses the limits too. On 7 more (alcohols, oxides of nitrogen and C2H2), which are too few to judge, the two are off by 12.5% and 20.6%, or 16.1% and 19.5% with a rough value for SiMe4.", "The rates, and the cross sections away from the peak, aren't checked.", "On 240 measured photoelectron bands up to 20 eV, of 50 small closed-shell molecules with no metal (matched in order), G₀W₀ is off by a mean of 0.24 eV (1.6%) and at most 1.0 eV, which passes the limit of 3% that was set beforehand. On 58 measured first bands of closed shells, many with heavy atoms, G₀W₀ is off by a mean of 0.15 eV (1.3%) and at most 0.5 eV, which passes the limit of 3% that was set beforehand. Radicals' aren't checked.", "On 16 measured polarisabilities (of hydrides, halides, three metallocenes and OsO4), ωB97M-V is off by a mean of 0.31 Å³ (3.6%), which passes the limit of 6% that was set beforehand, as do its trends. It had no case like this one, so this counts as unchecked."], "vertical_ionisation_energy_eV": {"ωB97M-V": 8.26, "PBE0-D3(BJ)": 8.05, "r²SCAN-D4": 7.98, "B2GP-PLYP-D3(BJ)": 8.2}, "Hartree–Fock_orbitals_[binding_eV,kinetic_eV,electrons]": [[9.1, 22.1, 2, "moved to the ionisation energy"], [10.4, 22.7, 2], [11.1, 28.2, 2], [11.5, 26.3, 2], [12.0, 27.0, 2], [13.0, 33.0, 4], [14.0, 28.6, 2], [14.7, 26.6, 8], [15.1, 25.0, 4], [15.4, 24.2, 4], [16.4, 23.6, 4], [16.5, 25.9, 2], [17.6, 20.9, 2], [20.0, 32.0, 2], [24.7, 20.8, 2], [25.2, 33.3, 6], [25.5, 34.3, 2], [26.4, 26.0, 2], [30.2, 31.8, 2], [305.4, 435.9, 14]], "BEB_cross_section_Å²": {"10 eV": 0.461, "12 eV": 1.34, "15 eV": 3.69, "20 eV": 9.74, "30 eV": 18.4, "50 eV": 25.2, "70 eV": 26.4, "100 eV": 25.4, "200 eV": 19.7, "500 eV": 11.3, "1000 eV": 6.81}, "its_peak": {"eV": 70, "Å²": 26.4}, "BEB_rate_coefficient_for_Maxwellian_electrons_m³_per_s": {"kT = 2 eV": {"value": 8e-16, "with_the_methods'_highest_and_lowest_ionisation_energies": [8e-16, 8.9e-16]}, "kT = 3 eV": {"value": 5.8e-15, "with_the_methods'_highest_and_lowest_ionisation_energies": [5.8e-15, 6.1e-15]}, "kT = 5 eV": {"value": 3.6e-14, "with_the_methods'_highest_and_lowest_ionisation_energies": [3.6e-14, 3.7e-14]}, "kT = 10 eV": {"value": 1.9e-13, "with_the_methods'_highest_and_lowest_ionisation_energies": [1.9e-13, 1.9e-13]}}, "on_G₀W₀'s_levels": {"G₀W₀_levels_[binding_eV,kinetic_eV,electrons,make-up]": [[8.5, 22.7, 2, "84% S 3p"], [9.8, 23.6, 2, "62% S 3p"], [10.5, 29.0, 2, "59% C 2p"], [10.8, 27.0, 2, "62% C 2p, 20% Ge 4p"], [11.3, 27.6, 2, "47% C 2p, 24% S 3p"], [12.1, 33.5, 4, "69% C 2p, 26% H 1s"], [13.2, 29.3, 2, "57% C 2p, 41% H 1s"], [13.8, 27.2, 8, "60% C 2p, 37% H 1s"], [14.2, 25.4, 4, "60% C 2p, 34% H 1s"], [14.4, 24.4, 4, "58% C 2p, 34% H 1s"], [15.2, 24.0, 4, "58% C 2p, 24% H 1s"], [15.2, 26.4, 2, "68% C 2p, 25% H 1s"], [16.2, 22.1, 2, "52% C 2p"], [17.9, 32.3, 2, "32% C 2p, 24% C 2s"], [21.4, 26.9, 2, "33% C 2s, 24% S 3s"], [21.9, 32.1, 4, "45% C 2s, 34% H 1s"], [22.4, 34.2, 4, "46% C 2s, 32% H 1s"], [23.0, 25.1, 2, "41% C 2s, 27% H 1s"], [26.2, 31.8, 2, "60% C 2s"], [279.5, 435.5, 14, "99% C 1s", "DFT's"]], "BEB_cross_section_Å²": {"10 eV": 0.398, "12 eV": 1.62, "15 eV": 4.8, "20 eV": 11.9, "30 eV": 21.5, "50 eV": 28.6, "70 eV": 29.6, "100 eV": 28.2, "200 eV": 21.7, "500 eV": 12.4, "1000 eV": 7.42}, "its_peak": {"eV": 68, "Å²": 29.6}, "BEB_rate_coefficient_for_Maxwellian_electrons_m³_per_s": {"kT = 2 eV": 9.2e-16, "kT = 3 eV": 6.9e-15, "kT = 5 eV": 4.3e-14, "kT = 10 eV": 2.2e-13}, "agreement": "Its first level, at 8.50 eV, is 3% above ωB97M-V's vertical ionisation energy. Its peak is 12% above that on Hartree–Fock's levels, and its rate at kT = 3 eV is 20% above theirs."}, "in_ωB97M-V": {"dipole_moment_D": 1.71, "mean_polarisability_Å³": 21.1}, "atoms_in_ωB97X-D3(BJ)_Å": "Ge 0.000 0.000 0.000; C 0.913 0.172 -1.716; H 1.079 -0.829 -2.145; H 1.889 0.658 -1.574; H 0.329 0.764 -2.434; C 1.022 -1.191 1.154; H 0.507 -1.332 2.115; H 1.146 -2.172 0.671; H 2.020 -0.772 1.352; C -1.797 -0.715 -0.263; H -2.334 -0.775 0.695; H -1.715 -1.730 -0.682; H -2.385 -0.104 -0.962; C -1.142 3.029 -1.107; C -1.199 3.043 0.421; C -0.809 4.432 0.941; C -2.604 2.681 0.912; S 0.039 1.897 1.156; H -1.475 2.063 -1.515; H -0.121 3.224 -1.467; H -1.811 3.807 -1.515; H -1.536 5.183 0.590; H 0.192 4.719 0.584; H -0.799 4.451 2.042; H -2.647 2.697 2.011; H -3.341 3.405 0.524; H -2.900 1.678 0.575", "run_times": ["ωB97X-D3(BJ) relaxations of a neutral species, with its vibrations, and its single points in four functionals and with spin–orbit coupling, and its ions at that structure, its Hartree–Fock orbitals and its dipole in small fields, in PySCF (27 atoms): 1,119 s on 16 vCPUs (AMD EPYC).", "ωB97X-D3(BJ) single points of a neutral and its cation, with the neutral's Hartree–Fock orbitals and G0W0 levels, in PySCF (27 atoms): 256 s on 16 vCPUs (AMD EPYC)."]}